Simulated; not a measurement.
{"formula": "Fr2PuO3", "space_group": "Cmc2_1", "property": "orbital make-up of the electronic states", "method": {"name": "r²SCAN+U (U = 1 eV on Pu), with Löwdin's projections of the states", "program": "dft", "known_error": "We haven't tested it with a U on an f shell, and without a U another choice of orbitals often changes a share by 10 to 60% of itself, and typically moves a centre by 0.1 eV, or by 0.3 for an early metal's d and 0.7 for a metal's p."}, "notes": ["The DFT code projects the states on free atoms' orbitals, made orthogonal by Löwdin's method, and our own script averages over energy, so counts and shares are approximate.", "A shell's centre is the mean energy of the middle 80% of its filled states, over all its element's atoms, and its marks are the means around their 10% and 90% points. Its count includes its share of the bonds, so a formally empty shell has one too.", "What a shell has below the lowest energy that is counted, as in the 2s bands of N, O and F, is left out, so its count can be short.", "Energies are from the valence-band top, and states are counted down to −12 eV. A shell may have gaps between its marks, so its centre is a mean and needn't be a level. Weight in a distant band can pull a mark far out, and the centre too.", "The U lowers the filled states of the shell that it acts on and raises the empty ones, so these figures depend on its size.", "In reality the 5f states of Pu are much changed by spin–orbit coupling and by correlation, which are left out, so their figures are only a rough guide.", "The shares of the highest filled and the lowest empty state are means over any states that are degenerate with them. Those within 0.3 eV can differ, since a flatter band nearby can outweigh that state.", "The rest of the states lies in shells that aren't named, such as most elements' outer s, or in no orbital, as between the atoms. Most metals' empty p shells aren't projected on, so their neighbours' counts and shares take in part of that weight.", "The d shell of Pu is wide enough to take in part of the neighbours' states, so its weight in the filled states can be too high.", "The remaining notes are on the crystal's structure and ground state.", "Nearly all the compounds of Fr from which the hull is built are copies of like elements' compounds, so a missing competing phase is likelier than usual.", "r²SCAN+U can choose the wrong magnetic order, or give one to a crystal that really has none."], "caution": "The crystal's structure or ground state is in some doubt; see the notes after the results.", "values": {"filled_shells": {"Pu 6d": {"electrons_per_atom": 1.7, "centre_eV": -2.73, "lower_mark_eV": -5.7, "upper_mark_eV": -1.2}, "Pu 5f": {"electrons_per_atom": 4.7, "centre_eV": -1.33, "lower_mark_eV": -2.9, "upper_mark_eV": -0.3}, "O 2p": {"electrons_per_atom": 4.9, "centre_eV": -2.06, "lower_mark_eV": -3.2, "upper_mark_eV": -0.8}}, "shares_within_0.3_eV_of_the_valence_band_top_percent": {"Pu 5f": 50, "O 2p": 43, "Pu 6d": 1, "the rest": 5}, "shares_within_0.3_eV_of_the_conduction_band_bottom_percent": {"Pu 5f": 87, "O 2p": 8, "Pu 6d": 2, "the rest": 2}, "shares_of_the_highest_filled_state_percent": {"O 2p": 51, "Pu 5f": 45, "the rest": 4}, "shares_of_the_lowest_empty_state_percent": {"Pu 5f": 91, "O 2p": 4, "Pu 6d": 3, "the rest": 2}}, "structure": {"cell": {"a": 11.815, "b": 7.781, "c": 6.536}, "sites": [["Fr", "8b", 0.1648, 0.141, 0], ["Pu", "4a", 0, 0.4182, 0.4704], ["O", "4a", 0, 0.1585, 0.4293], ["O", "8b", 0.1172, 0.4886, 0.7283]], "relaxed_in": "r²SCAN+U (U = 1 eV on Pu)", "starting_structure": "a guess, made by putting other elements into another crystal's structure, with its cell estimated from like compounds, by learned potentials and a fit to DFT's volumes"}, "ground_state": {"method": "r²SCAN+U", "program": "dft", "energy_above_hull_meV_per_atom": 0, "magnetic_order": "antiferromagnetic"}, "notes_on_the_results": {"notes": ["The remaining notes are on the crystal's structure and ground state.", "The ground state's moments on plutonium are the spins alone, without the orbital moments that spin–orbit coupling brings. The real moments on plutonium, and their order, may be quite different, or they may vanish.", "An order of the f orbitals strains the crystal by up to 0.4% and shifts atoms by up to 0.04 Å, which is averaged out in the structure that is given.", "The electrons with a U may settle in several states, and this is the lowest that a search found in this cell."]}, "run_times": {"this_property": ["r²SCAN+U single point with density of states (24 atoms, 48 k-points, 360-point k-mesh for the density of states, spin-polarised): 6.4 min on 16 vCPUs (AMD EPYC)."]}}